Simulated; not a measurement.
{"formula": "SmTiO3", "space_group": "Pnma", "property": "lattice thermal conductivity", "of": {"temperature_K": 600}, "method": {"name": "the phonons' Boltzmann equation with three-phonon, four-phonon and isotope scattering but none by spins, and wave-like tunnelling between branches, on forces from r²SCAN+U", "program": "Our DFT code, phono3py 4.13 and FourPhonon 1.3, with our own scripts for the force constants", "known_error": "In our test of r²SCAN near 300 K on 7 crystals with such strongly damped phonons, it was typically a factor of 1.4 from the measured value, and mostly too low. None of those was a metal or a magnet, or held hydrogen."}, "notes": ["The crystal is taken as perfectly ordered, and any mixing of its elements on one kind of site, as in a solid solution, would usually lower the conductivity, and greatly if their masses differ widely.", "The conductivity is a mean over directions, for the perfect lattice as it is at 0 K, whether or not that survives to this temperature.", "The force constants were fitted to the forces in 70 randomly displaced supercells, with Born charges found by perturbation theory in our DFT code with PBEsol+U, on the crystal as relaxed in that, with a U of 4 eV on Ti.", "The forces are those of the ferromagnetic state that was calculated, at 0 K. Heat that the spins carry is left out, and so is their scattering of phonons. That scattering would lower the lattice's part, above all where the spins are disordered. In our test at 300 K, MnF₂, MnO and MnTe, and NiO and Fe₂O₃ with a U, came out at 0.7 to 1.4 times their measured conductivities, but Cr₂O₃ at 3.4 times.", "The strongest bonds set the cubic forces' share, which says little of a loosely held atom.", "The carriers' medians are weighted by the heat that each mode carries, and that of the free path needn't be the product of the other two. These medians follow whichever modes still carry the heat, so more scattering can raise them.", "Branches are counted from the lowest at each wavevector.", "The phonons' mesh has 315 wavevectors, and a listed mode's share of the heat is that of all its equivalent wavevectors together. The modes nearest Γ also stand for the longer waves that the mesh misses, so their shares, and those of the lowest frequencies, depend on the mesh.", "Tunnelling between branches is in the conductivity, and is left out of the shares of the heat and of the medians.", "The 4f levels of Sm, which scatter phonons and hold heat in a real crystal, are left out.", "The heat capacity and the diffusivity too are the vibrations' alone.", "Wavevectors q are in the reciprocal axes of the conventional cell.", "Our tests of these vibrations against measurement had no crystal with a partly filled 4f shell in the core.", "The remaining notes are on the crystal's structure and ground state.", "Sm is calculated as trivalent, with its 4f electrons held in the core, so their moment and levels are left out. Its PAW file is pslibrary's, regenerated with an added f projector that was set by agreement with VASP.", "Sm's empty 4f level may really lie below the conduction band, and narrow the gap.", "r²SCAN+U can choose the wrong magnetic order, or give one to a crystal that really has none.", "A U can give moments to a compound with one d electron that really has none, as it does the metal SrVO₃, and VO₂, whose ions really pair."], "caution": "Some of these results are doubtful; see the notes after them.", "structure": {"cell": {"a": 5.774, "b": 7.699, "c": 5.422}, "sites": [["Sm", "4c", 0.0712, 0.25, 0.4787], ["Ti", "4a", 0, 0, 0], ["O", "4c", 0.4668, 0.25, 0.6108], ["O", "8d", 0.1937, 0.5524, 0.6955]], "relaxed_in": "r²SCAN+U (U = 1.4 eV on Ti)", "starting_structure": "a calculated one from the Materials Project"}, "values": {"conductivity_W_per_m_K": 3.3, "conductivity_by_axis_W_per_m_K": {"a": 3.3, "b": 3.3, "c": 3.3}, "isotopically_pure_conductivity_W_per_m_K": 3.3, "conductivity_in_100_nm_grains_W_per_m_K": 2.7, "conductivity_by_axis_within_one_100_nm_grain_W_per_m_K": {"a": 2.6, "b": 2.9, "c": 2.6}, "frequency_below_which_heat_is_carried_in_100_nm_grains_cm-1": {"50%": 73, "90%": 342}, "percent_of_heat_by_the_lowest_three_branches_in_100_nm_grains": 64, "lattice_thermal_diffusivity_mm2_per_s": 1.0, "isochoric_heat_capacity_MJ_per_m3_K": 3.23, "heat_carriers": {"median_free_path_nm": 20, "median_speed_km_per_s": 2.8, "median_lifetime_ps": 6.1, "percent_of_heat_capacity_that_carries_half_the_heat": 0.62}, "frequency_below_which_heat_is_carried_cm-1": {"50%": 63, "90%": 296}, "percent_of_heat_by_frequency_cm-1": {"0 to 50": 30, "50 to 100": 45, "100 to 150": 6, "150 to 200": 2, "200 to 250": 4, "250 to 300": 3, "300 to 350": 3, "350 to 400": 3, "over 400": 5}, "percent_of_heat_by_branch": {"1": 21, "2": 25, "3": 26, "4": 2, "5": 1, "6": 1, "7 to 60": 23}, "modes_that_carry_the_most_heat": [{"branch": 3, "at": "q = (0, 0, 1/9)", "equivalent_wavevectors": 2, "frequency_cm-1": 44, "speed_km_per_s": 6.2, "lifetime_ps": 26, "percent_of_heat": 6.2}, {"branch": 3, "at": "q = (1/7, 0, 0)", "equivalent_wavevectors": 2, "frequency_cm-1": 51, "speed_km_per_s": 5.8, "lifetime_ps": 15, "percent_of_heat": 4.2}, {"branch": 3, "at": "q = (1/7, 0, 1/9)", "equivalent_wavevectors": 4, "frequency_cm-1": 67, "speed_km_per_s": 5.7, "lifetime_ps": 6.8, "percent_of_heat": 2.8}, {"branch": 2, "at": "q = (1/7, 0, 0)", "equivalent_wavevectors": 2, "frequency_cm-1": 30, "speed_km_per_s": 3.6, "lifetime_ps": 27, "percent_of_heat": 2.8}, {"branch": 3, "at": "q = (0, 1/5, 1/9)", "equivalent_wavevectors": 4, "frequency_cm-1": 68, "speed_km_per_s": 5.5, "lifetime_ps": 6.7, "percent_of_heat": 2.7}, {"branch": 3, "at": "q = (1/7, 1/5, 0)", "equivalent_wavevectors": 4, "frequency_cm-1": 76, "speed_km_per_s": 5.4, "lifetime_ps": 6.2, "percent_of_heat": 2.5}, {"branch": 1, "at": "q = (1/7, 0, 1/9)", "equivalent_wavevectors": 4, "frequency_cm-1": 31, "speed_km_per_s": 2.8, "lifetime_ps": 24, "percent_of_heat": 2.5}, {"branch": 2, "at": "q = (1/7, 0, 1/9)", "equivalent_wavevectors": 4, "frequency_cm-1": 38, "speed_km_per_s": 3.4, "lifetime_ps": 15, "percent_of_heat": 2.3}], "heat_capacity_weighted_anharmonic_linewidth_percent_of_frequency": 4.4, "cubic_forces_at_classical_thermal_displacements_percent_of_harmonic": 20, "four_phonon_percent_of_heat_carrying_phonons_scattering": 8, "tunnelling_percent_of_conductivity": 21}, "ground_state": {"method": "r²SCAN+U", "program": "our DFT code", "energy_above_hull_meV_per_atom": 0, "magnetic_order_without_4f_moments": "ferromagnetic"}, "notes_on_the_results": {"notes": ["The conductivity would be 7% higher without four-phonon scattering, and unchanged in the relaxation-time approximation.", "Our own correction for the longest sound waves, which phono3py's mesh samples poorly, gives 13% of the conductivity.", "The grains' walls are taken to scatter every phonon. The conductivity in grains includes 0.68 W/(m K) of tunnelling, which was calculated again with the walls' scattering added to the modes' widths. The values by axis within one grain include tunnelling.", "Tunnelling isn't calculated again for the mean values without four-phonon scattering and with one isotope of each element, but is held at 0.68 W/(m K).", "By the fitted force constants, the lowest optical mode at Γ is 95 cm⁻¹, moving the atoms mostly along b, with 91% of its kinetic energy on Sm; and the lowest mode of the waves that double the cell, at q = (0, 1/2, 0), is 70 cm⁻¹, moving the atoms mostly along c, with 72% of its kinetic energy on Sm, 15% on O and 13% on Ti. A mode can be low because its atoms are heavy, so these shares needn't show which atom is held most loosely.", "At 600 K its phonons are strongly damped. Heat then also shifts their frequencies, which is left out, and can change the value by a third or more.", "A separate calculation of its harmonic spectrum, by frozen waves, found no imaginary mode at its own wavevectors.", "The remaining notes are on the crystal's structure and ground state.", "The lowest calculated mixture of competing phases rests on the fitted energy of Ti, with which that metal's compounds are usually off by 0.1 eV for each of its atoms, and seldom by over 0.3. Alloys and other metal-rich compounds of Ti are left out in r²SCAN+U, and one of them might lower the mixture."]}, "run_times": {"this_property": ["Drawing of randomly displaced supercells: 2 s on 4 vCPUs (Intel Xeon).", "Our DFT code, r²SCAN+U single point, 74 runs (spin-polarised): from 27 s (60 atoms, 2×2×2 k-mesh) to 2.3 min (100 atoms, 12 k-points) on 16 vCPUs (AMD EPYC), summing to 85 min.", "Our DFT code, PBEsol+U single point, 5 runs (20 atoms, spin-polarised): from 13 s (36 k-points) to 81 s (160 k-points) on 4 vCPUs (AMD EPYC), summing to 2.4 min.", "Our DFT code, PBEsol+U search for the lowest filling of the orbitals, 2 runs (20 atoms, 18 k-points, spin-polarised, light settings): 11 s to 1.9 min each on 4 vCPUs (AMD EPYC).", "Our DFT code, PBEsol+U relaxation (20 atoms, 36 k-points, spin-polarised, 6 steps): 2.1 min on 4 vCPUs (AMD EPYC).", "Our DFT code, PBEsol+U single point with band energies, 2 runs (20 atoms, 160 k-points, spin-polarised): 18 s (bands at 23 k-points) and 23 s (bands at 73 k-points) on 16 vCPUs (AMD EPYC).", "Our DFT code, PBEsol+U DFPT permittivity and Born charges with their ground state (20 atoms, 72 k-points, 288-point k-mesh for the field's response in a reduced basis, spin-polarised): 3.7 min on 16 vCPUs (AMD EPYC).", "phono3py and FourPhonon, phonon Boltzmann transport with three-phonon scattering and randomly sampled four-phonon processes, after a fit of force constants to given forces (20 atoms, 315 three-phonon q-points): 6.0 min on 16 vCPUs (AMD EPYC).", "Together these used 26 vCPU-hours."]}}